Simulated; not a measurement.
{"formula": "C12H6N2S3", "space_group": "P-1", "property": "Bader charges", "method": {"name": "r²SCAN+rVV10, with Bader's analysis of the density", "program": "our DFT code", "known_error": "In our tests on over 100 crystals, our DFT code's and VASP's mean charges of an element differed by 0.01 e in the median, and by about 0.3 e at most, in perchlorates, where our DFT code's match a calculation with all the electrons."}, "notes": ["Sites are numbered by element in the order of the structure's list, and are given only where an element's atoms differ by 0.05 e or more.", "A Bader charge is not an oxidation state: in a salt it's usually smaller, and in an alloy it also counts how the atoms share the space.", "Our own script averages the atoms' charges, and gives any maximum of the density on a bond between two like atoms of a non-metal or metalloid to those atoms."], "caution": "The crystal's structure or ground state is in some doubt; see the notes after the results.", "values": {"mean_charges_e": {"C": 0.1, "H": 0.1, "N": -1.27, "S": 0.24}, "charges_of_unlike_sites_e": {"C1": -0.14, "C2": -0.14, "C3": -0.26, "C4": -0.26, "C5": 0.55, "C6": 0.55, "C7": 0.5, "C8": -0.03, "C9": 0.51, "C10": -0.03, "C11": -0.02, "C12": -0.03, "H1": 0.17, "H2": 0.17, "H3": 0.07, "H4": 0.08, "H5": 0.07, "H6": 0.06, "S1": 0.21, "S2": 0.2, "S3": 0.31}, "mean_basin_volumes_Å3": {"C": 10.0, "H": 6.5, "N": 15.7, "S": 26.3}}, "structure": {"cell": {"a": 6.693, "b": 9.259, "c": 9.449, "alpha": 102.51, "beta": 97.79, "gamma": 101.04}, "sites": [["C", "2i", 0.0339, 0.1166, 0.2765], ["C", "2i", 0.0448, 0.2389, 0.4], ["C", "2i", 0.1023, 0.7942, 0.5169], ["C", "2i", 0.1202, 0.0079, 0.7324], ["C", "2i", 0.2126, 0.3165, 0.136], ["C", "2i", 0.2366, 0.4403, 0.2631], ["C", "2i", 0.2538, 0.485, 0.9921], ["C", "2i", 0.2596, 0.5143, 0.8524], ["C", "2i", 0.2874, 0.6082, 0.1189], ["C", "2i", 0.298, 0.6616, 0.8395], ["C", "2i", 0.3267, 0.7582, 0.1029], ["C", "2i", 0.331, 0.7837, 0.9652], ["H", "2i", 0.1368, 0.7223, 0.421], ["H", "2i", 0.1623, 0.1153, 0.815], ["H", "2i", 0.2341, 0.4182, 0.7575], ["H", "2i", 0.3036, 0.6848, 0.7323], ["H", "2i", 0.3502, 0.851, 0.2003], ["H", "2i", 0.3572, 0.8986, 0.9515], ["N", "2i", 0.2178, 0.3393, 0.0047], ["N", "2i", 0.2759, 0.5815, 0.2538], ["S", "2i", 0.1993, 0.1281, 0.149], ["S", "2i", 0.2289, 0.4119, 0.4413], ["S", "2i", 0.2483, 0.9753, 0.588]], "relaxed_in": "r²SCAN+rVV10", "starting_structure": "a measured one from the Crystallography Open Database"}, "ground_state": {"method": "r²SCAN+rVV10", "program": "our DFT code", "energy_above_hull_meV_per_atom": 272, "magnetic_order": "none"}, "notes_on_the_results": {"notes": ["The basins leave out 2% of the cell, where the density is under 0.001 electrons per bohr³.", "The remaining notes are on the crystal's structure and ground state.", "In our tests on crystals of molecules, so narrow a gap in r²SCAN+rVV10 was typically 25 to 40% narrower than HSE06's, which may itself be too narrow."]}, "run_times": {"this_property": ["Our DFT code, r²SCAN+rVV10 single point with Bader charges (46 atoms, 80 k-points): 35 s on 16 vCPUs (AMD EPYC)."]}}